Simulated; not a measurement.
{"material": "amorphous SiO₂/largely crystalline HfO₂ with an oxide layer of 75% Zr and 25% Nb", "family": "dipole layers between amorphous silica and largely crystalline hafnia", "design": {"dopant": "Nb", "codopant": "Zr", "share": 75}, "added_cations_1e14_per_cm2": {"Nb": 1.81, "Zr": 5.44}, "method": "Learned potentials made this structure. NEP89 quenched the two films, and PET-MAD relaxed them, and then, with every mass set to 25 u, melted the middle of the stack at 5000 K, held it at 3200 K for 4.5 ps, cooled it to 1400 K in 9 ps and then to 100 K, and relaxed it. r²SCAN at 500 eV (PAW, Γ point, dipole correction) then relaxed it for up to 12 steps, towards 0.12 eV/Å. Atoms tagged 0 stayed where the potentials put them, and those tagged 2 moved as one body. The undoped stacks' and crystalline oxides' values were calculated beforehand in the DFT code, with the same PAW files. A threshold shift is the vacuum step of a blank, which is the same stack with a layer of HfO₂, less this stack's.", "check_against_measurements": "This method missed its check: for six elements, differences between mean shifts were 0.32 V off, where 0.25 was allowed and predicting no change gives 0.44. That supports a large change's direction, and not its size. The other quantities are unchecked. No measured shift was compared for Nb. No measured shift was compared for Zr.", "limits": "There is no silicon channel, gate metal or fixed charge, and the layer was put at the interface by hand. The potentials have no explicit long-range electrostatics. PET-MAD's energies favour large dipoles more than r²SCAN's do, so it probably exaggerates differences between layers. The slab's free faces can set its gap. The melt's height is fixed by an assumed volume for each oxide, which the added thickness mostly repeats.", "note": "This is one small glass. Its step scatters from glass to glass by 0.6 to 1.2 V, depending on the layer, so only the mean of many is a prediction. A state's shares are as the DFT code divides it among the atoms, and another division would give other shares.", "zero_of_the_shifts": "The blank only adds HfO₂ to HfO₂, which should shift nothing, yet its vacuum step lies 0.26 ± 0.05 V from that of the stack with no layer, for an unknown cause. So the zero of these shifts is unsure by about that much, and those from the blank were mostly more negative than the measured ones. This layer's mean shift is negative from the blank and positive from the stack with no layer, so the calculation doesn't show which way it moves a threshold.", "threshold_shift_of_all_cells_V": {"mean": -0.087, "standard_error": 0.065, "cells": 128, "mean_from_the_stack_with_no_layer": 0.178}, "r2SCAN": {"vacuum_step_hafnia_less_silica_eV": -1.491, "slab_gap_eV": 3.444, "highest_filled_state_shares": {"O": 0.96, "Si": 0.0, "Hf": 0.04, "Zr": 0.0, "Nb": 0.0}, "lowest_empty_state_shares": {"O": 0.34, "Si": 0.02, "Hf": 0.02, "Zr": 0.09, "Nb": 0.54}, "threshold_shift_V": -0.169, "largest_force_left_eV_per_angstrom": 0.325, "dopants": {"Nb": {"effective_coordination_number": 4.99, "oxygen_bond_angstrom": 1.933, "share_of_its_oxygens_on_Si": 0.5, "share_of_its_oxygens_on_Hf": 0.3}, "Zr": {"effective_coordination_number": 5.06, "oxygen_bond_angstrom": 2.086, "share_of_its_oxygens_on_Si": 0.15, "share_of_its_oxygens_on_Hf": 0.69}}, "Si_O_Si_bridges": 43, "oxygens_on_one_Si": 10, "O_O_bonds": 0}, "structure_from_the_learned_potentials": {"cell_angstrom": [10.5, 10.5, 29.0], "elements": "O O O O O O Si O O O O Si O Si O O O O O O Si Si O O O Si O O Si Si O O Si O O O Si Si O O O Si O Si O Si O O O O O Si Si Si O O Si Si O Si O Si O Si O O O Si O O O Si O Hf Hf O O Hf O Hf Hf O O Hf O O Hf O O O O O Hf Hf Hf O O O O O O Hf O Hf O O O Hf O Hf O Hf Hf Hf O O Hf O O O O O O Hf O O O O O O O O Hf O O O Hf Hf O O Hf Hf O O O Zr Zr Nb O O O O O O Nb O O O O O Zr Zr O O O O O Zr Zr", "tags": "0111001010010010101010111001010000101100101101000110011100100100110111011222112211222222211111112221222212221112211111212111122211211221212221111111111111111111111111111", "positions_angstrom": [[5.513, 0.102, 5.443], [9.523, 0.676, 9.652], [0.619, 5.398, 13.23], [6.677, 6.698, 9.715], [1.048, 9.253, 6.206], [4.401, 6.578, 8.331], [4.378, 3.489, 9.604], [0.268, 1.223, 5.401], [1.518, 0.235, 13.114], [9.171, 1.807, 7.388], [7.974, 6.078, 5.273], [4.615, 4.872, 12.421], [6.774, 4.021, 6.252], [9.333, 6.546, 8.015], [6.698, 1.403, 12.399], [2.059, 8.61, 8.52], [8.141, 8.861, 10.06], [5.366, 3.629, 8.333], [9.277, 6.535, 9.63], [2.837, 3.448, 8.893], [5.371, 7.518, 9.224], [8.251, 4.642, 6.052], [4.53, 4.607, 10.793], [8.058, 7.117, 11.986], [6.869, 9.402, 13.582], [6.03, 10.327, 8.457], [4.247, 4.987, 6.289], [6.444, 0.335, 9.924], [10.263, 1.562, 8.54], [1.641, 8.336, 10.133], [8.074, 7.434, 7.46], [4.642, 2.486, 6.034], [9.298, 1.867, 5.767], [9.106, 3.44, 5.33], [1.646, 6.883, 10.917], [2.879, 0.58, 5.942], [5.671, 1.037, 11.169], [1.701, 5.611, 11.97], [4.71, 0.629, 7.916], [7.489, 8.835, 5.346], [9.81, 1.883, 17.134], [4.408, 0.924, 6.326], [8.342, 2.328, 13.928], [1.516, 1.688, 12.388], [7.22, 0.104, 7.403], [4.02, 9.01, 11.686], [5.75, 8.758, 8.219], [9.016, 5.047, 7.441], [2.831, 7.26, 6.385], [1.841, 1.768, 10.797], [2.569, 9.261, 11.046], [1.318, 0.357, 6.322], [1.547, 7.996, 7.112], [1.609, 3.158, 9.944], [3.156, 5.55, 12.722], [1.449, 4.362, 10.984], [7.268, 7.373, 6.027], [4.265, 6.544, 6.709], [7.441, 6.71, 14.635], [5.257, 3.793, 6.72], [1.049, 0.831, 7.859], [7.345, 6.194, 13.118], [5.643, 7.14, 6.066], [7.098, 10.354, 5.791], [4.801, 2.201, 10.492], [4.74, 8.051, 10.602], [0.276, 7.023, 7.395], [9.374, 9.818, 10.468], [4.654, 10.478, 11.791], [0.235, 2.981, 9.133], [8.124, 0.929, 5.129], [8.029, 7.275, 10.382], [9.113, 10.198, 20.096], [0.431, 2.043, 23.44], [0.432, 7.298, 23.438], [5.684, 3.196, 23.862], [7.077, 7.623, 18.582], [8.916, 3.918, 17.255], [9.185, 8.448, 23.863], [9.182, 9.883, 22.334], [8.65, 0.249, 16.594], [7.394, 5.195, 17.947], [2.176, 8.446, 23.864], [7.431, 7.299, 23.443], [7.431, 0.794, 21.854], [3.931, 0.794, 21.851], [2.182, 4.632, 22.341], [5.682, 8.447, 23.871], [9.182, 6.005, 23.812], [5.814, 5.165, 20.219], [7.813, 2.707, 18.693], [1.599, 7.353, 19.222], [5.696, 9.044, 18.33], [2.589, 8.328, 17.566], [7.677, 6.135, 19.791], [2.436, 2.002, 18.81], [7.435, 3.52, 22.047], [3.931, 6.045, 21.856], [0.434, 6.037, 21.859], [2.204, 3.785, 16.096], [0.433, 3.511, 22.049], [3.931, 7.296, 23.443], [5.678, 0.756, 23.808], [2.18, 9.881, 22.333], [4.93, 2.742, 16.236], [0.431, 8.761, 22.04], [2.184, 6.004, 23.813], [5.683, 4.636, 22.337], [9.545, 7.292, 19.674], [3.67, 0.762, 19.651], [9.462, 6.042, 16.597], [5.681, 9.884, 22.339], [9.185, 4.634, 22.34], [5.866, 3.475, 17.882], [4.241, 7.554, 18.686], [9.145, 4.811, 20.227], [0.448, 5.707, 19.671], [5.706, 10.069, 20.174], [2.179, 3.193, 23.869], [9.61, 0.006, 14.742], [3.932, 3.519, 22.052], [2.503, 2.67, 13.178], [2.229, 4.884, 20.224], [3.959, 5.802, 19.631], [5.819, 5.932, 12.666], [9.18, 0.753, 23.807], [3.932, 8.767, 22.054], [0.431, 0.787, 21.855], [7.18, 0.017, 18.038], [5.406, 1.994, 19.273], [7.43, 6.046, 21.859], [0.869, 9.437, 17.678], [7.752, 7.181, 16.563], [9.182, 3.195, 23.866], [5.68, 6.005, 23.811], [7.145, 0.678, 15.365], [7.432, 2.05, 23.436], [1.272, 2.582, 17.366], [7.431, 8.768, 22.052], [2.18, 0.751, 23.805], [3.93, 2.046, 23.437], [7.3, 1.051, 19.734], [2.116, 9.942, 20.216], [1.826, 1.205, 15.845], [4.114, 8.462, 13.195], [3.207, 2.462, 14.999], [6.262, 2.459, 14.645], [9.6, 3.67, 13.57], [3.919, 10.042, 18.069], [7.285, 3.458, 16.114], [8.781, 8.792, 16.659], [8.214, 4.796, 12.984], [4.97, 3.669, 13.513], [4.332, 4.648, 18.133], [8.086, 0.222, 13.462], [10.067, 3.984, 15.33], [0.045, 2.432, 12.531], [2.067, 6.661, 16.612], [3.015, 9.156, 15.643], [0.564, 7.955, 14.689], [4.948, 9.453, 14.721], [0.256, 9.055, 19.555], [9.162, 10.256, 12.013], [4.654, 0.918, 14.523], [0.157, 8.904, 10.272], [5.865, 8.515, 16.331], [0.272, 4.235, 18.18], [0.665, 6.138, 15.399], [1.195, 9.853, 14.857]]}, "structure_after_r2SCAN": {"cell_angstrom": [10.5, 10.5, 29.0], "elements": "O O O O O O Si O O O O Si O Si O O O O O O Si Si O O O Si O O Si Si O O Si O O O Si Si O O O Si O Si O Si O O O O O Si Si Si O O Si Si O Si O Si O Si O O O Si O O O Si O Hf Hf O O Hf O Hf Hf O O Hf O O Hf O O O O O Hf Hf Hf O O O O O O Hf O Hf O O O Hf O Hf O Hf Hf Hf O O Hf O O O O O O Hf O O O O O O O O Hf O O O Hf Hf O O Hf Hf O O O Zr Zr Nb O O O O O O Nb O O O O O Zr Zr O O O O O Zr Zr", "tags": "0111001010010010101010111001010000101100101101000110011100100100110111011222112211222222211111112221222212221112211111212111122211211221212221111111111111111111111111111", "positions_angstrom": [[5.513, 0.102, 5.443], [9.476, 0.791, 9.686], [0.458, 5.562, 12.967], [6.655, 6.754, 9.72], [1.048, 9.253, 6.206], [4.401, 6.578, 8.331], [4.346, 3.532, 9.574], [0.268, 1.223, 5.401], [1.463, 0.431, 13.044], [9.171, 1.807, 7.388], [7.974, 6.078, 5.273], [4.549, 5.127, 12.253], [6.774, 4.021, 6.252], [9.333, 6.546, 8.015], [6.674, 1.673, 12.246], [2.059, 8.61, 8.52], [8.139, 8.958, 9.926], [5.366, 3.629, 8.333], [9.258, 6.583, 9.63], [2.837, 3.448, 8.893], [5.337, 7.545, 9.227], [8.251, 4.642, 6.052], [4.513, 4.723, 10.672], [8.025, 7.362, 11.923], [6.799, 9.836, 13.546], [6.03, 10.327, 8.457], [4.247, 4.987, 6.289], [6.371, 0.361, 9.932], [10.263, 1.562, 8.54], [1.614, 8.482, 10.1], [8.074, 7.434, 7.46], [4.642, 2.486, 6.034], [9.298, 1.867, 5.767], [9.106, 3.44, 5.33], [1.61, 7.029, 10.821], [2.879, 0.58, 5.942], [5.613, 1.134, 11.135], [1.619, 5.742, 11.809], [4.71, 0.629, 7.916], [7.489, 8.835, 5.346], [9.696, 2.517, 17.093], [4.408, 0.924, 6.326], [8.296, 2.691, 13.722], [1.444, 1.879, 12.326], [7.22, 0.104, 7.403], [3.966, 9.105, 11.656], [5.75, 8.758, 8.219], [9.016, 5.047, 7.441], [2.831, 7.26, 6.385], [1.678, 1.846, 10.722], [2.56, 9.442, 10.966], [1.318, 0.357, 6.322], [1.547, 7.996, 7.112], [1.551, 3.23, 9.86], [3.061, 5.71, 12.577], [1.406, 4.504, 10.809], [7.268, 7.373, 6.027], [4.265, 6.544, 6.709], [7.119, 7.171, 14.47], [5.257, 3.793, 6.72], [1.049, 0.831, 7.859], [7.187, 6.511, 13.022], [5.643, 7.14, 6.066], [7.098, 10.354, 5.791], [4.674, 2.241, 10.482], [4.681, 8.139, 10.573], [0.276, 7.023, 7.395], [9.329, 9.91, 10.46], [4.692, 10.547, 11.898], [0.21, 3.043, 9.01], [8.124, 0.929, 5.129], [8.013, 7.389, 10.315], [8.946, 11.122, 19.771], [0.304, 3.022, 23.069], [0.305, 8.277, 23.067], [5.557, 4.176, 23.49], [6.905, 8.431, 18.334], [8.782, 4.601, 17.1], [9.058, 9.427, 23.492], [9.056, 10.862, 21.963], [8.708, 0.787, 16.454], [7.218, 6.008, 17.609], [2.05, 9.425, 23.493], [7.304, 8.279, 23.072], [7.304, 1.773, 21.482], [3.804, 1.773, 21.48], [2.055, 5.611, 21.97], [5.555, 9.426, 23.499], [9.055, 6.985, 23.44], [5.701, 5.991, 19.863], [7.659, 3.616, 18.535], [1.525, 8.485, 19.327], [5.609, 9.891, 18.013], [2.462, 9.212, 17.546], [7.592, 6.962, 19.45], [2.364, 2.912, 18.41], [7.308, 4.499, 21.676], [3.805, 7.024, 21.485], [0.308, 7.016, 21.487], [2.06, 4.584, 15.636], [0.306, 4.49, 21.678], [3.804, 8.275, 23.071], [5.552, 1.735, 23.437], [2.054, 10.86, 21.962], [4.848, 3.369, 16.041], [0.305, 9.74, 21.669], [2.057, 6.983, 23.442], [5.556, 5.616, 21.966], [9.442, 8.208, 19.22], [3.56, 1.673, 19.3], [9.271, 6.594, 16.282], [5.554, 10.864, 21.968], [9.058, 5.614, 21.969], [5.733, 4.302, 17.586], [4.139, 8.405, 18.443], [9.152, 5.738, 19.765], [0.448, 6.71, 19.085], [5.573, 10.973, 19.834], [2.053, 4.172, 23.498], [9.623, 0.473, 14.628], [3.805, 4.498, 21.681], [2.57, 2.846, 12.915], [2.095, 5.806, 19.838], [3.866, 6.617, 19.263], [5.702, 6.239, 12.452], [9.054, 1.732, 23.436], [3.806, 9.747, 21.682], [0.304, 1.766, 21.484], [7.092, 0.82, 17.742], [5.272, 2.881, 18.973], [7.304, 7.025, 21.488], [0.652, 10.253, 17.321], [7.538, 7.789, 16.307], [9.055, 4.174, 23.495], [5.553, 6.984, 23.44], [7.193, 1.169, 15.216], [7.305, 3.029, 23.065], [1.116, 3.248, 16.973], [7.304, 9.747, 21.681], [2.053, 1.73, 23.434], [3.804, 3.025, 23.066], [7.174, 1.902, 19.412], [1.972, 10.962, 19.835], [1.8, 1.899, 15.591], [3.97, 8.592, 13.176], [3.204, 3.072, 14.75], [6.272, 2.894, 14.536], [9.587, 4.082, 13.441], [3.809, 10.874, 17.778], [7.224, 4.047, 15.926], [8.666, 9.334, 16.463], [8.028, 5.108, 13.061], [4.916, 3.992, 13.375], [4.247, 5.554, 17.7], [8.052, 0.625, 13.344], [9.981, 4.366, 15.223], [0.031, 2.688, 12.564], [1.576, 7.279, 17.213], [2.91, 9.615, 15.578], [0.712, 8.168, 14.676], [4.82, 9.925, 14.447], [0.088, 9.965, 19.301], [9.096, 10.337, 11.996], [4.63, 1.414, 14.445], [0.134, 9.039, 10.245], [5.754, 9.164, 16.087], [0.261, 5.038, 17.68], [0.699, 6.389, 15.622], [1.052, 10.113, 14.792]]}, "run_times": ["melt and quench of 2 cells with the learned potential PET-MAD, 64 runs (169 atoms): 2,537 to 5,374 s each on 4 vCPUs (AMD EPYC, Intel Xeon).", "r²SCAN relaxation, 128 runs (169 atoms): 93 to 1,081 s each on 16 vCPUs (AMD EPYC, Intel Xeon).", "HSE06 single point, 4 runs (169 atoms): 486 to 819 s each on 16 vCPUs (AMD EPYC, Intel Xeon)."]}